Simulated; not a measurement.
{"material": "amorphous Si₀.₈Ga₀.₂O₁.₉ on GaAs", "family": "amorphous insulators on silicon, germanium and other cubic channels", "design": {"channel": "GaAs", "host": "Si", "guest": "Ga", "share": 0.2, "nitrogen": 0}, "what": "one periodic stack of amorphous Si₀.₈Ga₀.₂O₁.₉ and GaAs(001), with two interfaces", "formula": "Ga58As40O107Si40", "method": "A stack is periodic, with two abrupt interfaces on GaAs(001), and has no native oxide, interlayer, hydrogen or fixed charge. Both of the channel's faces end in Ga. The insulator has just enough extra anions to take the electrons of the faces' cut bonds. The insulator was melted and quenched between the faces by the learned potential PET-MAD, with every mass set to 25 u, under restraints that keep the channel whole, its back bonds free of anions, the anions apart and the film unpolarised. Then r²SCAN relaxed it for up to about eight steps at one k-point, with the channel's inner planes held, and lined up the two sides by the potentials at their atoms. The insulator's edges are medians over 6 cells of the glass alone, which PET-MAD quenched and r²SCAN relaxed. They are from PBE0 with 1/ε∞ of exact exchange, in one snapshot of PET-MAD's zero-point and 300 K vibrations. The channel's edges are HSE06's at r²SCAN's lattice, with the valence edge raised as spin–orbit coupling raises r²SCAN's. The code is our DFT code, but for the channel's lattice and spin–orbit shift and the glass's ε∞, which are VASP's.", "check_against_measurements": {"summary": "This method failed its check, against internal photoemission from one group on 12 channels and photoemission from seven groups on silicon. Between channels, a change in the insulator's conduction edge over the channel's valence edge was 0.68 eV off (root mean square), where 0.5 was allowed and predicting no change gives 0.70. A change of insulator was 0.69 eV off for electrons, against 0.64, and 0.87 for holes, against 0.92. Without silica, both were about twice as far off as predicting no change. Against internal photoemission, the conduction edges of insulators other than silica lay 0.5 eV too low on silicon, on average, and 0.5 eV too high on germanium. Barriers for holes were 0.7 eV too high on average, and Al₂O₃'s and HfO₂'s on silicon 0.9 to 2.3 eV too high. Nine of the alloy channels weren't compared, SiGe among them. The channel's gap, which the barrier for electrons subtracts, is unchecked, as are the density, the permittivity and the bonds.", "properties": {}}, "caveats": ["The potential feels no long-range field, and it sets where the ions near the interface end up, and so the interface's dipole. Melting eight pairs again in r²SCAN moved their mean barriers by up to 0.7 eV, and the standard errors leave that out.", "A stack has a gap if r²SCAN gives it over 0.3 eV at its one k-point. The others are averaged in, and the mean is unsound if they are the majority.", "By our own rule, a cell is partly crystallised if its cations' strongest Bragg peak is over half a perfect crystal's. Glassy ones have 0.15 to 0.4 of it, and some lie between.", "The hybrid's gaps of these glasses can miss those of real films by about 2 eV either way. Silica's is 9.9 eV against a measured 8.9 (Afanas'ev and Stesmans, 2000)."], "this_stack": {"electron_barrier_ev": 3.702, "hole_barrier_ev": 3.288, "r2scan_gap_at_one_k_point_ev": 0.079}, "mean_of_all_stacks": {"electron_barrier_ev": 2.78, "hole_barrier_ev": 4.208, "percent_with_a_gap": 90.0}, "partly_crystallised": false, "strongest_bragg_peak_of_the_cations": 0.24, "mean_atom_of_the_channel_faces": {"bonds_to_insulator_anions": 2.0, "bonds_to_insulator_cations": 0.062, "bonds_along_the_face": 0.0, "share_with_under_four_bonds": 0.062}, "largest_force_left_ev_angstrom": 0.088, "quench_ps": 14.1, "structure_from_learned_potential": {"lattice_angstrom": [[11.336, 0.0, 0.0], [0.0, 11.336, 0.0], [0.0, 0.0, 32.848]], "sites_fractional": [["Ga", 0.9709, 0.9698, 0.4407], ["Ga", 0.2998, 0.2642, 0.4369], ["Ga", 0.9977, 0.4676, 0.4339], ["Ga", 0.2704, 0.7742, 0.428], ["Ga", 0.5363, 0.9507, 0.4387], ["Ga", 0.7485, 0.2717, 0.4245], ["Ga", 0.4784, 0.5134, 0.4406], ["Ga", 0.7658, 0.7415, 0.4116], ["As", 0.1411, 0.3637, 0.3908], ["As", 0.4012, 0.1145, 0.3958], ["As", 0.1233, 0.8897, 0.3913], ["As", 0.3755, 0.6287, 0.3878], ["As", 0.6204, 0.4009, 0.3867], ["As", 0.8785, 0.1253, 0.3931], ["As", 0.6301, 0.8717, 0.3788], ["As", 0.9016, 0.6085, 0.3842], ["Ga", 0.0053, 0.2477, 0.3471], ["Ga", 0.2563, 0.0107, 0.3486], ["Ga", 0.0111, 0.7565, 0.3452], ["Ga", 0.2473, 0.4995, 0.3456], ["Ga", 0.5042, 0.2539, 0.3478], ["Ga", 0.7571, 0.0104, 0.3442], ["Ga", 0.4969, 0.7459, 0.3423], ["Ga", 0.7547, 0.5031, 0.3432], ["As", 0.125, 0.125, 0.302], ["As", 0.375, 0.375, 0.302], ["As", 0.125, 0.625, 0.302], ["As", 0.375, 0.875, 0.302], ["As", 0.625, 0.125, 0.302], ["As", 0.875, 0.375, 0.302], ["As", 0.625, 0.625, 0.302], ["As", 0.875, 0.875, 0.302], ["Ga", 0.0, 0.0, 0.2588], ["Ga", 0.25, 0.25, 0.2588], ["Ga", 0.0, 0.5, 0.2588], ["Ga", 0.25, 0.75, 0.2588], ["Ga", 0.5, 0.0, 0.2588], ["Ga", 0.75, 0.25, 0.2588], ["Ga", 0.5, 0.5, 0.2588], ["Ga", 0.75, 0.75, 0.2588], ["As", 0.125, 0.375, 0.2157], ["As", 0.375, 0.125, 0.2157], ["As", 0.125, 0.875, 0.2157], ["As", 0.375, 0.625, 0.2157], ["As", 0.625, 0.375, 0.2157], ["As", 0.875, 0.125, 0.2157], ["As", 0.625, 0.875, 0.2157], ["As", 0.875, 0.625, 0.2157], ["Ga", 0.0, 0.25, 0.1726], ["Ga", 0.25, 0.0, 0.1726], ["Ga", 0.0, 0.75, 0.1726], ["Ga", 0.25, 0.5, 0.1726], ["Ga", 0.5, 0.25, 0.1726], ["Ga", 0.75, 0.0, 0.1726], ["Ga", 0.5, 0.75, 0.1726], ["Ga", 0.75, 0.5, 0.1726], ["As", 0.125, 0.125, 0.1294], ["As", 0.375, 0.375, 0.1294], ["As", 0.125, 0.625, 0.1294], ["As", 0.375, 0.875, 0.1294], ["As", 0.625, 0.125, 0.1294], ["As", 0.875, 0.375, 0.1294], ["As", 0.625, 0.625, 0.1294], ["As", 0.875, 0.875, 0.1294], ["Ga", 0.9951, 0.0031, 0.0842], ["Ga", 0.2419, 0.2548, 0.0865], ["Ga", 0.9942, 0.5018, 0.0875], ["Ga", 0.2517, 0.7538, 0.0858], ["Ga", 0.5065, 0.9946, 0.0863], ["Ga", 0.7488, 0.2503, 0.0843], ["Ga", 0.5008, 0.4999, 0.0871], ["Ga", 0.756, 0.7472, 0.0869], ["As", 0.1022, 0.3714, 0.0443], ["As", 0.3787, 0.1301, 0.0478], ["As", 0.1301, 0.8831, 0.0417], ["As", 0.379, 0.6257, 0.0455], ["As", 0.6225, 0.3809, 0.0421], ["As", 0.8629, 0.1209, 0.0393], ["As", 0.6318, 0.8656, 0.0453], ["As", 0.8756, 0.6223, 0.0427], ["Ga", 0.9845, 0.2374, 0.9914], ["Ga", 0.2446, 0.0324, 0.0019], ["Ga", 0.0312, 0.7206, 0.0046], ["Ga", 0.2408, 0.5021, 0.0101], ["Ga", 0.4702, 0.2767, 0.0037], ["Ga", 0.7316, 0.9904, 0.9943], ["Ga", 0.5234, 0.7281, 0.0011], ["Ga", 0.7287, 0.5229, 0.9974], ["O", 0.5069, 0.5496, 0.6616], ["O", 0.7505, 0.0392, 0.6173], ["Si", 0.116, 0.9929, 0.5241], ["O", 0.305, 0.0309, 0.8662], ["O", 0.4783, 0.4127, 0.8983], ["Si", 0.8057, 0.3483, 0.9251], ["Si", 0.837, 0.1505, 0.6234], ["Ga", 0.226, 0.9598, 0.9087], ["O", 0.0524, 0.2093, 0.8767], ["O", 0.4923, 0.1916, 0.8747], ["O", 0.7656, 0.2732, 0.6353], ["Si", 0.3659, 0.3525, 0.7593], ["Si", 0.6087, 0.4173, 0.7957], ["Ga", 0.1879, 0.6435, 0.6496], ["Si", 0.8842, 0.677, 0.5361], ["O", 0.827, 0.5625, 0.5116], ["O", 0.9552, 0.7276, 0.8323], ["Si", 0.6121, 0.7582, 0.7741], ["O", 0.6, 0.5369, 0.8237], ["O", 0.4308, 0.9908, 0.5277], ["Si", 0.5896, 0.0382, 0.7836], ["O", 0.538, 0.9684, 0.5999], ["Si", 0.2287, 0.4907, 0.8273], ["O", 0.934, 0.2967, 0.8131], ["O", 0.0975, 0.6133, 0.8913], ["O", 0.1339, 0.0126, 0.6359], ["Si", 0.4221, 0.2754, 0.5671], ["Ga", 0.7709, 0.6768, 0.6239], ["O", 0.7415, 0.7086, 0.7684], ["O", 0.1134, 0.3587, 0.9398], ["Ga", 0.9963, 0.6325, 0.7871], ["O", 0.8587, 0.3906, 0.8809], ["O", 0.5661, 0.7603, 0.8204], ["O", 0.8283, 0.3304, 0.5273], ["O", 0.8705, 0.4549, 0.6721], ["O", 0.4584, 0.5859, 0.5685], ["Si", 0.7877, 0.4341, 0.497], ["Si", 0.182, 0.2553, 0.5279], ["Si", 0.4156, 0.541, 0.8945], ["O", 0.1731, 0.7793, 0.6248], ["O", 0.5011, 0.0295, 0.8207], ["Si", 0.9599, 0.8995, 0.9353], ["O", 0.5059, 0.2572, 0.5266], ["Si", 0.608, 0.6556, 0.8515], ["O", 0.0917, 0.9157, 0.5649], ["O", 0.1247, 0.1765, 0.8015], ["Si", 0.1756, 0.9083, 0.6054], ["O", 0.7836, 0.8884, 0.827], ["Si", 0.8386, 0.0016, 0.8042], ["O", 0.52, 0.6392, 0.8891], ["Si", 0.4453, 0.0585, 0.8662], ["O", 0.2918, 0.3166, 0.5514], ["Si", 0.0523, 0.0536, 0.6735], ["O", 0.8357, 0.6796, 0.6741], ["Si", 0.6513, 0.9404, 0.6271], ["O", 0.3374, 0.5493, 0.8523], ["O", 0.2227, 0.9287, 0.4992], ["O", 0.8646, 0.5145, 0.809], ["O", 0.463, 0.8193, 0.9615], ["O", 0.3971, 0.8696, 0.4565], ["O", 0.8052, 0.7931, 0.5226], ["O", 0.3106, 0.9361, 0.5928], ["Si", 0.3572, 0.8872, 0.5053], ["O", 0.2393, 0.5863, 0.5314], ["O", 0.8486, 0.3961, 0.4522], ["O", 0.8451, 0.862, 0.4465], ["O", 0.116, 0.1428, 0.704], ["O", 0.7052, 0.5099, 0.617], ["O", 0.0572, 0.772, 0.7599], ["O", 0.6167, 0.6192, 0.9801], ["Si", 0.8407, 0.3879, 0.8322], ["Si", 0.931, 0.3076, 0.561], ["O", 0.9017, 0.8586, 0.8923], ["Si", 0.559, 0.3039, 0.485], ["O", 0.2814, 0.5161, 0.6474], ["O", 0.7218, 0.0799, 0.7923], ["O", 0.5028, 0.9707, 0.9001], ["Si", 0.3811, 0.6231, 0.53], ["O", 0.3786, 0.7675, 0.5291], ["Ga", 0.1237, 0.7336, 0.857], ["O", 0.7999, 0.4614, 0.9541], ["O", 0.2638, 0.2411, 0.9124], ["O", 0.3228, 0.2212, 0.7497], ["O", 0.9063, 0.1788, 0.5808], ["O", 0.8776, 0.6646, 0.5839], ["O", 0.9323, 0.1167, 0.6577], ["Si", 0.5336, 0.2848, 0.9096], ["O", 0.3294, 0.663, 0.7008], ["O", 0.1373, 0.5904, 0.8106], ["O", 0.606, 0.9017, 0.7588], ["O", 0.1522, 0.9687, 0.7626], ["O", 0.167, 0.3969, 0.8575], ["O", 0.6439, 0.4226, 0.4905], ["O", 0.8571, 0.9595, 0.9624], ["Si", 0.5378, 0.9606, 0.7145], ["O", 0.6824, 0.806, 0.62], ["O", 0.4884, 0.3548, 0.5993], ["O", 0.7399, 0.6926, 0.8667], ["O", 0.3242, 0.7811, 0.7729], ["Ga", 0.1963, 0.8381, 0.7981], ["O", 0.0211, 0.6882, 0.5224], ["O", 0.1658, 0.1181, 0.5407], ["O", 0.8877, 0.2504, 0.948], ["O", 0.1579, 0.1719, 0.9834], ["O", 0.1521, 0.6199, 0.9849], ["Si", 0.1309, 0.6198, 0.5004], ["O", 0.5831, 0.0216, 0.9731], ["Si", 0.8083, 0.4106, 0.6304], ["O", 0.4439, 0.351, 0.4562], ["O", 0.3341, 0.5683, 0.9335], ["O", 0.4383, 0.5813, 0.4872], ["Si", 0.7376, 0.8303, 0.4815], ["O", 0.7078, 0.3416, 0.8205], ["O", 0.0613, 0.5974, 0.6759], ["Si", 0.0128, 0.188, 0.8296], ["Si", 0.3911, 0.7564, 0.7318], ["Ga", 0.5297, 0.5044, 0.6092], ["Ga", 0.1962, 0.656, 0.931], ["O", 0.073, 0.5039, 0.4797], ["Si", 0.0293, 0.9057, 0.7446], ["Si", 0.9283, 0.58, 0.6874], ["O", 0.0597, 0.3195, 0.5412], ["O", 0.4035, 0.1475, 0.5872], ["Si", 0.1438, 0.3055, 0.8928], ["O", 0.488, 0.3479, 0.7869], ["O", 0.9117, 0.4074, 0.5957], ["Si", 0.4215, 0.0112, 0.5772], ["O", 0.6414, 0.9356, 0.4813], ["O", 0.0082, 0.0065, 0.4924], ["O", 0.002, 0.7764, 0.9552], ["O", 0.42, 0.884, 0.709], ["O", 0.203, 0.2576, 0.4794], ["O", 0.6188, 0.9635, 0.6758], ["O", 0.2267, 0.7995, 0.9026], ["Si", 0.8431, 0.7867, 0.8556], ["O", 0.0193, 0.9288, 0.6967], ["O", 0.272, 0.422, 0.7875], ["O", 0.3144, 0.3582, 0.9869], ["O", 0.6619, 0.4547, 0.7518], ["O", 0.5331, 0.0839, 0.7404], ["O", 0.676, 0.2929, 0.9143], ["O", 0.6835, 0.7137, 0.4587], ["O", 0.3837, 0.4338, 0.7186], ["O", 0.5201, 0.6997, 0.7426], ["O", 0.3339, 0.003, 0.9543], ["Si", 0.4791, 0.9538, 0.9485], ["Ga", 0.1868, 0.1381, 0.753], ["Si", 0.2256, 0.28, 0.9583], ["O", 0.6407, 0.2097, 0.4613], ["Si", 0.381, 0.5311, 0.6825], ["O", 0.1833, 0.7041, 0.4656], ["O", 0.9102, 0.961, 0.7643], ["O", 0.9264, 0.0737, 0.8329], ["Ga", 0.7781, 0.5546, 0.7608], ["O", 0.4831, 0.2349, 0.9521], ["O", 0.0755, 0.9848, 0.9288], ["O", 0.9264, 0.5708, 0.7382]]}, "structure_after_r2scan": {"lattice_angstrom": [[11.336, 0.0, 0.0], [0.0, 11.336, 0.0], [0.0, 0.0, 32.848]], "sites_fractional": [["Ga", 0.9683, 0.9649, 0.441], ["Ga", 0.2965, 0.2592, 0.4376], ["Ga", 0.9926, 0.4611, 0.4344], ["Ga", 0.2664, 0.7644, 0.4288], ["Ga", 0.536, 0.9366, 0.4427], ["Ga", 0.7464, 0.2642, 0.4245], ["Ga", 0.4844, 0.5019, 0.44], ["Ga", 0.7648, 0.7397, 0.4114], ["As", 0.1397, 0.3625, 0.3909], ["As", 0.3983, 0.111, 0.3957], ["As", 0.1236, 0.8866, 0.3919], ["As", 0.3767, 0.623, 0.3881], ["As", 0.62, 0.3956, 0.3864], ["As", 0.8793, 0.122, 0.3931], ["As", 0.6269, 0.8717, 0.3797], ["As", 0.9017, 0.6069, 0.3848], ["Ga", 0.005, 0.2471, 0.3475], ["Ga", 0.2558, 0.0097, 0.3491], ["Ga", 0.0112, 0.756, 0.346], ["Ga", 0.2469, 0.4986, 0.3462], ["Ga", 0.5001, 0.2499, 0.3483], ["Ga", 0.7563, 0.0096, 0.345], ["Ga", 0.4945, 0.7441, 0.3432], ["Ga", 0.7542, 0.5033, 0.344], ["As", 0.125, 0.125, 0.302], ["As", 0.375, 0.375, 0.302], ["As", 0.125, 0.625, 0.302], ["As", 0.375, 0.875, 0.302], ["As", 0.625, 0.125, 0.302], ["As", 0.875, 0.375, 0.302], ["As", 0.625, 0.625, 0.302], ["As", 0.875, 0.875, 0.302], ["Ga", 0.0, 0.0, 0.2588], ["Ga", 0.25, 0.25, 0.2588], ["Ga", 0.0, 0.5, 0.2588], ["Ga", 0.25, 0.75, 0.2588], ["Ga", 0.5, 0.0, 0.2588], ["Ga", 0.75, 0.25, 0.2588], ["Ga", 0.5, 0.5, 0.2588], ["Ga", 0.75, 0.75, 0.2588], ["As", 0.125, 0.375, 0.2157], ["As", 0.375, 0.125, 0.2157], ["As", 0.125, 0.875, 0.2157], ["As", 0.375, 0.625, 0.2157], ["As", 0.625, 0.375, 0.2157], ["As", 0.875, 0.125, 0.2157], ["As", 0.625, 0.875, 0.2157], ["As", 0.875, 0.625, 0.2157], ["Ga", 0.0, 0.25, 0.1726], ["Ga", 0.25, 0.0, 0.1726], ["Ga", 0.0, 0.75, 0.1726], ["Ga", 0.25, 0.5, 0.1726], ["Ga", 0.5, 0.25, 0.1726], ["Ga", 0.75, 0.0, 0.1726], ["Ga", 0.5, 0.75, 0.1726], ["Ga", 0.75, 0.5, 0.1726], ["As", 0.125, 0.125, 0.1294], ["As", 0.375, 0.375, 0.1294], ["As", 0.125, 0.625, 0.1294], ["As", 0.375, 0.875, 0.1294], ["As", 0.625, 0.125, 0.1294], ["As", 0.875, 0.375, 0.1294], ["As", 0.625, 0.625, 0.1294], ["As", 0.875, 0.875, 0.1294], ["Ga", 0.993, 0.0043, 0.0839], ["Ga", 0.2397, 0.2564, 0.086], ["Ga", 0.9929, 0.5028, 0.0873], ["Ga", 0.2506, 0.7539, 0.0854], ["Ga", 0.5039, 0.9968, 0.086], ["Ga", 0.7471, 0.251, 0.0836], ["Ga", 0.5002, 0.4995, 0.0867], ["Ga", 0.7542, 0.7486, 0.0868], ["As", 0.0988, 0.3712, 0.0432], ["As", 0.3741, 0.1298, 0.0467], ["As", 0.1273, 0.8826, 0.0413], ["As", 0.3756, 0.623, 0.0445], ["As", 0.6186, 0.3798, 0.0402], ["As", 0.8587, 0.1189, 0.0384], ["As", 0.627, 0.8661, 0.0447], ["As", 0.8726, 0.6224, 0.0426], ["Ga", 0.9799, 0.2369, 0.9899], ["Ga", 0.2386, 0.0316, 0.0008], ["Ga", 0.0269, 0.7223, 0.004], ["Ga", 0.2362, 0.5017, 0.0074], ["Ga", 0.4615, 0.2761, 0.0018], ["Ga", 0.7204, 0.99, 0.9922], ["Ga", 0.5175, 0.7272, 0.0006], ["Ga", 0.7253, 0.5255, 0.9966], ["O", 0.4968, 0.5331, 0.6598], ["O", 0.7319, 0.0286, 0.6137], ["Si", 0.1097, 0.977, 0.5243], ["O", 0.2928, 0.0284, 0.8658], ["O", 0.4651, 0.4023, 0.8954], ["Si", 0.7953, 0.3457, 0.9256], ["Si", 0.8222, 0.136, 0.6214], ["Ga", 0.213, 0.9549, 0.9072], ["O", 0.0346, 0.2017, 0.8757], ["O", 0.4889, 0.1801, 0.8738], ["O", 0.7552, 0.2607, 0.6332], ["Si", 0.3481, 0.3416, 0.7578], ["Si", 0.5901, 0.4065, 0.795], ["Ga", 0.1793, 0.629, 0.6512], ["Si", 0.8861, 0.6624, 0.5367], ["O", 0.8249, 0.5501, 0.5118], ["O", 0.9361, 0.7193, 0.8323], ["Si", 0.5922, 0.7452, 0.7717], ["O", 0.5782, 0.5316, 0.8201], ["O", 0.4175, 0.9793, 0.5281], ["Si", 0.5694, 0.0264, 0.7811], ["O", 0.5239, 0.939, 0.5991], ["Si", 0.2105, 0.4813, 0.825], ["O", 0.9116, 0.2899, 0.8127], ["O", 0.0813, 0.6101, 0.8915], ["O", 0.1166, 0.9973, 0.6352], ["Si", 0.4213, 0.2572, 0.5667], ["Ga", 0.7699, 0.6627, 0.6239], ["O", 0.7215, 0.6956, 0.7655], ["O", 0.0997, 0.3517, 0.9387], ["Ga", 0.9745, 0.6203, 0.788], ["O", 0.846, 0.3856, 0.8811], ["O", 0.5464, 0.7527, 0.818], ["O", 0.8291, 0.3149, 0.5251], ["O", 0.8667, 0.4386, 0.6709], ["O", 0.4632, 0.57, 0.5654], ["Si", 0.7856, 0.4222, 0.4972], ["Si", 0.1801, 0.2361, 0.5279], ["Si", 0.3998, 0.5292, 0.8921], ["O", 0.1584, 0.7632, 0.6249], ["O", 0.4834, 0.0182, 0.8188], ["Si", 0.9439, 0.8979, 0.9337], ["O", 0.5031, 0.2367, 0.5255], ["Si", 0.5886, 0.648, 0.8491], ["O", 0.0795, 0.8995, 0.5643], ["O", 0.1017, 0.1703, 0.7997], ["Si", 0.1608, 0.8924, 0.6057], ["O", 0.7646, 0.8805, 0.8263], ["Si", 0.8177, 0.9933, 0.8027], ["O", 0.5013, 0.63, 0.8869], ["Si", 0.4337, 0.05, 0.865], ["O", 0.2913, 0.2973, 0.5505], ["Si", 0.0338, 0.0378, 0.6726], ["O", 0.8332, 0.6639, 0.674], ["Si", 0.6409, 0.924, 0.6259], ["O", 0.3197, 0.5374, 0.8505], ["O", 0.2114, 0.9059, 0.4985], ["O", 0.8428, 0.5079, 0.8095], ["O", 0.447, 0.8154, 0.9624], ["O", 0.3929, 0.8602, 0.4573], ["O", 0.8106, 0.7802, 0.5226], ["O", 0.2955, 0.9235, 0.5928], ["Si", 0.3482, 0.8735, 0.506], ["O", 0.2415, 0.5686, 0.5285], ["O", 0.8432, 0.3893, 0.4511], ["O", 0.8417, 0.8585, 0.4466], ["O", 0.0968, 0.1276, 0.703], ["O", 0.7018, 0.4975, 0.6162], ["O", 0.0341, 0.7608, 0.7597], ["O", 0.6179, 0.6261, 0.9788], ["Si", 0.8204, 0.3813, 0.8329], ["Si", 0.9272, 0.2901, 0.5605], ["O", 0.8826, 0.8501, 0.8921], ["Si", 0.556, 0.2903, 0.4849], ["O", 0.2708, 0.4993, 0.6438], ["O", 0.701, 0.0701, 0.7896], ["O", 0.4894, 0.9597, 0.8987], ["Si", 0.3818, 0.6095, 0.5284], ["O", 0.372, 0.7536, 0.5292], ["Ga", 0.1058, 0.7285, 0.8564], ["O", 0.7963, 0.4602, 0.9541], ["O", 0.2507, 0.2382, 0.9097], ["O", 0.3021, 0.2109, 0.7489], ["O", 0.896, 0.1622, 0.5795], ["O", 0.8785, 0.6494, 0.5844], ["O", 0.9138, 0.0995, 0.6564], ["Si", 0.5236, 0.2771, 0.9083], ["O", 0.3152, 0.6484, 0.696], ["O", 0.1188, 0.5813, 0.8093], ["O", 0.5872, 0.8888, 0.7564], ["O", 0.1283, 0.9582, 0.7627], ["O", 0.1465, 0.3892, 0.8554], ["O", 0.6416, 0.4084, 0.4909], ["O", 0.8439, 0.9685, 0.9592], ["Si", 0.5223, 0.947, 0.7118], ["O", 0.6826, 0.7924, 0.6193], ["O", 0.489, 0.3404, 0.5971], ["O", 0.7197, 0.6847, 0.865], ["O", 0.2993, 0.7703, 0.7669], ["Ga", 0.1739, 0.8218, 0.7948], ["O", 0.0226, 0.6715, 0.5222], ["O", 0.1687, 0.0983, 0.5405], ["O", 0.8759, 0.2466, 0.9486], ["O", 0.1515, 0.1689, 0.9821], ["O", 0.1474, 0.6232, 0.9839], ["Si", 0.1296, 0.6015, 0.4994], ["O", 0.57, 0.0161, 0.9718], ["Si", 0.8031, 0.3963, 0.6293], ["O", 0.4417, 0.3415, 0.4566], ["O", 0.3195, 0.5558, 0.9317], ["O", 0.4384, 0.5778, 0.4843], ["Si", 0.7391, 0.8191, 0.4829], ["O", 0.6856, 0.3362, 0.8233], ["O", 0.058, 0.5793, 0.68], ["Si", 0.9916, 0.1813, 0.8286], ["Si", 0.3732, 0.7433, 0.7277], ["Ga", 0.528, 0.4899, 0.6079], ["Ga", 0.1877, 0.6518, 0.9291], ["O", 0.0689, 0.4832, 0.4809], ["Si", 0.0067, 0.8946, 0.744], ["Si", 0.9225, 0.5625, 0.6884], ["O", 0.0577, 0.2981, 0.5418], ["O", 0.4047, 0.1313, 0.5886], ["Si", 0.1269, 0.2983, 0.8911], ["O", 0.4692, 0.3372, 0.7858], ["O", 0.9059, 0.3912, 0.5944], ["Si", 0.4101, 0.9941, 0.5782], ["O", 0.64, 0.9219, 0.4848], ["O", 0.0032, 0.0005, 0.4927], ["O", 0.9803, 0.7773, 0.9564], ["O", 0.4066, 0.8686, 0.7042], ["O", 0.1981, 0.2389, 0.479], ["O", 0.6085, 0.95, 0.6743], ["O", 0.2148, 0.7947, 0.9016], ["Si", 0.8239, 0.7793, 0.8551], ["O", 0.0003, 0.9136, 0.6957], ["O", 0.2541, 0.4154, 0.7847], ["O", 0.3053, 0.3557, 0.9845], ["O", 0.6492, 0.4358, 0.7512], ["O", 0.5121, 0.07, 0.7377], ["O", 0.6642, 0.2922, 0.9162], ["O", 0.6847, 0.7055, 0.4584], ["O", 0.3697, 0.42, 0.7165], ["O", 0.4995, 0.6857, 0.7407], ["O", 0.3224, 0.9999, 0.9527], ["Si", 0.4654, 0.9483, 0.9473], ["Ga", 0.1657, 0.1279, 0.7522], ["Si", 0.2165, 0.2769, 0.956], ["O", 0.6365, 0.1982, 0.4594], ["Si", 0.3692, 0.513, 0.6792], ["O", 0.1736, 0.6801, 0.4613], ["O", 0.8868, 0.9509, 0.7624], ["O", 0.9055, 0.0666, 0.8311], ["Ga", 0.7604, 0.5416, 0.7597], ["O", 0.4696, 0.2287, 0.9506], ["O", 0.0615, 0.979, 0.926], ["O", 0.9111, 0.5533, 0.7388]]}, "definitions": "The barrier for holes is the channel's valence edge less the insulator's, and that for electrons is the insulator's conduction edge less the channel's. By our own rule, the glass's valence edge passes over one filled level for every 20 anions, which in oxides usually puts it 0.2 to 0.7 eV under the highest, and with nitrogen can put it further. Its conduction edge passes over up to as many empty levels that are spread over fewer than ten atoms.", "run_times": ["r²SCAN and HSE06 on the channel's crystal in our DFT code (8 atoms): 46 s on 16 vCPUs (Intel Xeon).", "melt, quench and vibrations of the glass with PET-MAD, 6 runs (116 atoms): 928 to 2,333 s each on 4 vCPUs (AMD EPYC, Intel Xeon).", "r²SCAN relaxation of the glass in our DFT code, 6 runs (116 atoms): 116 to 770 s each on 16 vCPUs (AMD EPYC, Intel Xeon).", "levels of the glass in our DFT code, once with HSE06 and twice with dielectric-dependent PBE0, 6 runs (116 atoms): 387 to 1,150 s each on 16 vCPUs (AMD EPYC, Intel Xeon).", "melt and quench of the insulator on the channel with PET-MAD, 10 runs (245 atoms): 546 to 1,340 s each on 16 vCPUs (AMD EPYC, Intel Xeon).", "r²SCAN relaxation of the stack in our DFT code, 10 runs (245 atoms): 225 to 753 s each on 16 vCPUs (AMD EPYC, Intel Xeon)."]}